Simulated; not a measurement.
{"formula": "TiVFe", "space_group": "Cmcm", "property": "magnetic ground state among collinear orders", "method": {"name": "r²SCAN", "program": "dft", "known_error": "On metals of V to Ni other than oxides and halides in our tests, it told rightly whether a magnet has a net moment or is an antiferromagnet in 82 of 96, made strong magnets' net moments 14% too large on average, and gave moments to 13 of 22 that have no magnetic order. Its competing phases and elements may have used any of our builds. Put on one zero, their energies agreed within 0.13 meV per atom in nine of ten, but about one magnetic run in fifty ended in another state."}, "notes": ["The moments are spins alone, and a site's is that within a sphere whose radius is about 0.4 of its atom's shortest bond.", "r²SCAN puts the magnetic metals Cr, Fe and Co too low in energy beside many of their compounds, so one that has been made can seem unstable, most of all where that element is among its competing phases.", "Plain r²SCAN's moments in the antiferromagnetic metals that we tested were about right where the measured ones are large, but 1 to 2 μB too high where those are about 2 μB or less. Plain r²SCAN also gives moments, small or large, to many metals that have no magnetic order."], "caution": "Some of these results are doubtful; see the notes after them.", "structure": {"cell": {"a": 4.191, "b": 9.153, "c": 4.18}, "sites": [["Ti", "4c", 0, 0.094, 0.25], ["V", "4c", 0, 0.4094, 0.25], ["Fe", "4c", 0, 0.7505, 0.25]], "relaxed_in": "r²SCAN", "starting_structure": "a calculated one from the Alexandria database"}, "values": {"magnetic_order": "antiferromagnetic", "kind_of_order_is_decided_in_this_method": true, "net_moment_μB_per_formula_unit": 0.0, "site_moments_μB": {"Ti": [0.33, -0.33], "V": [0.96, -0.96], "Fe": [1.59, -1.59]}, "list_of_orders": [{"order": "the ground state's order (spins opposed in all of the Fe–V pairs at 2.55 Å and all of the V–V pairs at 2.67 Å)", "energy_meV_per_magnetic_atom": -11.9}, {"order": "Fe opposed to V (spins opposed in all of the Fe–V pairs at 2.55 Å and none of the V–V pairs at 2.67 Å) (0.6 μB on V)", "energy_meV_per_magnetic_atom": 0}, {"order": "spins opposed in half of the Fe–V pairs at 2.55 Å and all of the V–V pairs at 2.67 Å (0.2 μB on V and 0.4 μB on Fe)", "energy_meV_per_magnetic_atom": 18.9}]}, "ground_state": {"method": "r²SCAN", "program": "dft", "energy_above_hull_meV_per_atom": 74}, "notes_on_the_results": {"notes": ["By their coarse meshes of k-points, the list's energies can be several meV off.", "Another structure of this formula, one built by analogy with a form of ZrVFe, in space group Amm2, lies 35 meV per atom below the crystal.", "Spins are opposed in all of the Fe–V pairs at 2.55 Å and in all of the V–V pairs at 2.67 Å. The spins form alternating (101) layers, 1.5 Å apart.", "This is the lowest state found from 32 collinear starts. The list's distances and energies, per V or Fe atom, are from rougher runs with fewer k-points, on one structure close to the final one. With the two compared states relaxed and with the full k-points, this state lies 9.8 meV per V or Fe atom below the state that parallel spins led to. Some spins of a parallel start turned over by themselves, so there is no relaxed parallel state to compare with."]}}